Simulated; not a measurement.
{"formula": "TlInSiS4", "space_group": "Pnma", "property": "effective masses", "method": {"name": "r²SCAN+rVV10 without spin–orbit coupling or phonons, as the bare bands' conductivity masses, averaged over each edge's carriers at 300 K", "program": "The DFT code and BoltzTraP2 26.3.1", "known_error": "Without spin–orbit coupling, masses in compounds of Tl, Pb, Bi, Po or At can be far off, and in our tests on two lead chalcogenides were about four times the measured ones or more."}, "notes": ["A carrier's mass is the harmonic mean over directions.", "The distance to the next band is the least at one k-point, among the states within 0.1 eV of the edge.", "Spin–orbit coupling on its heavy atoms can change the masses markedly.", "Coordinates of k are in the reciprocal axes of the conventional cell.", "The remaining notes are on the crystal's structure and ground state.", "The gap in r²SCAN+rVV10 is typically 20 to 30% too narrow, by our tests.", "With spin–orbit coupling a gap in r²SCAN+rVV10 is usually too narrow, so it needn't be nearer the real one than the gap without."], "caution": "The crystal's structure or ground state is in some doubt; see the notes after the results.", "structure": {"cell": {"a": 16.643, "b": 7.493, "c": 11.863}, "sites": [["Tl", "4c", 0.0629, 0.25, 0.1367], ["Tl", "4c", 0.1688, 0.25, 0.4666], ["In", "8d", 0.1522, 0.4924, 0.7781], ["Si", "4c", 0.3319, 0.25, 0.7088], ["Si", "4c", 0.4834, 0.25, 0.8178], ["S", "4c", 0.1578, 0.25, 0.9124], ["S", "4c", 0.3561, 0.25, 0.3994], ["S", "4c", 0.3633, 0.25, 0.8858], ["S", "4c", 0.452, 0.25, 0.6407], ["S", "8d", 0.0427, 0.0121, 0.635], ["S", "8d", 0.2262, -0.0141, 0.1533]], "relaxed_in": "r²SCAN+rVV10", "starting_structure": "a measured one from the Crystallography Open Database"}, "values": {"electron_mass_mₑ": 0.94, "electron_masses_by_direction_mₑ": {"along c": 0.58, "along b": 0.97, "along a": 2.3}, "electron_density_of_states_mass_mₑ": 1.2, "effective_density_of_conduction_states_at_300_K_per_cm3": 3.3e+19, "conduction_bottom_at": "Γ", "distance_to_the_next_conduction_band_eV": 0.0, "hole_mass_mₑ": 2.9, "hole_masses_by_direction_mₑ": {"along a": 1.3, "along c": 7.0, "along b": 8.2}, "hole_density_of_states_mass_mₑ": 5.6, "effective_density_of_valence_states_at_300_K_per_cm3": 3.3e+20, "valence_top_at": "near k = (0, 0.25, 0)", "distance_to_the_next_valence_band_eV": 0.0}, "ground_state": {"method": "r²SCAN+rVV10", "program": "dft", "energy_above_hull_meV_per_atom": 22, "magnetic_order": "none"}, "notes_on_the_results": {"notes": ["The remaining notes are on the crystal's structure and ground state.", "The ground state's band edges weren't searched for again with spin–orbit coupling, so its gap with that may be too wide."]}, "run_times": {"this_property": ["r²SCAN+rVV10 single point with band energies, 6 runs (56 atoms, 8 k-points): from 28 s (bands at 12 k-points) to 5.9 min (bands at 320 k-points) on 16 vCPUs (AMD EPYC), summing to 19 min.", "BoltzTraP2, band interpolation and Boltzmann transport (56 atoms, 19 bands, 428 irreducible k-points): 7 s on 4 vCPUs (Intel Xeon).", "Together these used 5.0 vCPU-hours."]}}